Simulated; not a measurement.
{"material": "amorphous As₃₅Ge₁₃Se₅₂", "nominal_atomic_percent": {"As": 35.0, "Ge": 13.0, "Se": 52.0}, "how_its_cells_were_made": "A learned potential (a NEP) cooled 6 melts of about 100 atoms (starting temperature 1200 K) at 0.7 K/ps, under 0.3 GPa, and another, PET-MAD, annealed them. VASP, in r²SCAN+rVV10 without spin, then relaxed each glass's atoms and volume at 0 K. The melts were cooled under a load, which was chosen to bring six trial glasses near their measured densities. So fast a quench leaves more disorder than a real glass has, and the composition may really crystallise or unmix.", "cell": "Number 6 of 6. One cell's values scatter about the glass's.", "atoms_in_the_cell": {"As": 36, "Ge": 13, "Se": 53}, "structure": {"method": "A learned potential's quench, last relaxed in r²SCAN+rVV10 by our DFT code.", "cubic_cell_side_angstrom": 14.483, "positions_angstrom": {"As": [[9.65, 12.98, 7.3], [3.29, 13.5, 0.82], [8.66, 0.13, 13.81], [5.77, 13.21, 1.03], [10.89, 7.04, 6.68], [10.58, 1.5, 4.99], [8.27, 1.86, 5.98], [7.39, 8.45, 8.92], [12.25, 7.13, 3.78], [3.25, 11.14, 10.29], [0.04, 1.98, 7.59], [13.66, 14.46, 11.02], [5.1, 9.01, 8.13], [9.04, 13.03, 1.14], [12.07, 10.5, 6.19], [5.32, 8.27, 5.76], [4.39, 12.88, 8.97], [4.71, 7.51, 2.16], [7.22, 9.37, 1.04], [7.92, 4.36, 12.56], [1.09, 7.55, 5.5], [10.54, 10.8, 8.19], [11.89, 6.18, 0.17], [13.45, 10.15, 10.25], [11.65, 12.47, 13.32], [11.48, 2.46, 9.9], [11.57, 9.12, 11.51], [11.3, 4.04, 13.54], [11.69, 5.11, 2.42], [13.86, 4.07, 1.82], [0.16, 7.89, 3.22], [6.04, 13.61, 10.64], [13.44, 3.66, 10.85], [7.04, 0.34, 8.77], [3.11, 8.89, 4.75], [3.94, 11.58, 12.65]], "Ge": [[7.91, 3.07, 3.87], [1.77, 0.49, 5.37], [12.68, 6.76, 9.46], [3.63, 5.16, 9.82], [6.68, 7.12, 10.85], [4.29, 5.98, 13.16], [0.25, 11.37, 12.2], [9.7, 9.74, 3.99], [9.8, 4.96, 5.96], [3.19, 5.34, 6.84], [6.12, 11.28, 8.23], [4.65, 1.39, 3.15], [0.76, 11.48, 5.15]], "Se": [[5.84, 4.28, 13.8], [8.59, 12.22, 13.4], [6.37, 0.66, 14.25], [14.01, 13.53, 13.36], [6.01, 5.04, 9.92], [6.88, 6.99, 1.27], [1.54, 0.06, 7.68], [13.94, 4.86, 8.8], [7.52, 10.32, 3.27], [13.65, 12.21, 6.75], [3.18, 13.86, 12.93], [8.52, 6.69, 12.31], [2.05, 10.36, 13.47], [3.14, 6.37, 0.71], [14.27, 5.83, 0.24], [12.41, 0.95, 8.26], [8.47, 5.37, 4.05], [10.9, 8.51, 2.34], [9.58, 1.73, 2.8], [3.01, 1.33, 1.43], [9.09, 8.55, 6.0], [1.72, 13.2, 3.81], [2.64, 6.92, 8.55], [11.68, 3.61, 5.42], [2.52, 4.99, 11.89], [2.47, 10.46, 6.46], [13.5, 8.57, 8.22], [10.34, 6.59, 9.01], [9.13, 3.98, 0.14], [5.87, 13.87, 3.33], [6.09, 1.51, 10.63], [12.04, 10.1, 13.7], [5.34, 5.89, 5.95], [10.75, 11.77, 4.55], [14.34, 10.29, 3.28], [3.33, 3.4, 8.24], [11.96, 12.01, 9.75], [4.93, 8.04, 12.17], [5.88, 3.36, 2.71], [12.92, 7.12, 11.79], [9.3, 14.21, 9.39], [1.28, 12.48, 10.27], [14.31, 1.8, 5.15], [7.46, 12.31, 6.52], [12.72, 2.55, 0.32], [7.52, 10.58, 10.07], [1.57, 5.21, 5.11], [4.84, 9.76, 1.24], [0.64, 1.92, 10.84], [8.56, 3.62, 7.5], [11.62, 0.99, 11.8], [11.48, 12.97, 1.15], [3.78, 1.76, 5.32]]}}, "density": {"method": "The volume that VASP's r²SCAN+rVV10 gave after the learned potential's quench.", "known_error": "It was about 4% under the measured density in 32 chalcogenide glasses and films.", "g_per_cm3": 4.28}, "thermal_conductivity": {"method": "Calculated by the harmonic theory of Allen and Feldman, in r²SCAN+rVV10 without spin, by our plane-wave PAW DFT code. That relaxed the cell's atoms again at its volume, to 0.003 eV/Å, and found its force constants by perturbation theory, at 300 eV and Γ. They were interpolated to 4×4×4 wavevectors, with the long-ranged forces of the Born charges. A mode's diffusivity sums its couplings to the others by the heat flux, and we gave that sum's delta function a Gaussian's standard deviation of 0.41 meV, which is four spacings of the lower half of the modes. The modes have Bose–Einstein statistics, and the structure is frozen at every temperature. Anharmonicity, the long free paths of sound waves, any electrons' heat and a film's interfaces are left out.", "known_error": "It usually reads low, and it failed its check on changes. For about 35 chalcogenide glasses and films at room temperature, it gave a median of about 0.75 of the measured value, and 0.6 to 1.15 for eight in ten. Most bulk selenides read about 0.7, as did Ge₂Sb₂Te₅, the best-measured film, while one laboratory's films and two Te-rich glasses mostly read high. It followed the changes among bulk Ge–Ga–Se glasses, but among like tellurides it did worse than assuming none. Other temperatures are unchecked, and many such glasses soften or crystallise below 600 K.", "at_300_k_w_per_m_k": 0.129, "along_x_y_and_z_at_300_k_w_per_m_k": [0.145, 0.117, 0.125], "by_temperature_w_per_m_k": {"100 K": 0.116, "150 K": 0.123, "200 K": 0.127, "250 K": 0.128, "300 K": 0.129, "400 K": 0.13, "500 K": 0.131, "600 K": 0.131}}, "dielectric_response": {"method": "Perturbation theory in r²SCAN+rVV10 by our DFT code, on one shifted k-point, with the ions' part from the harmonic modes at Γ. One soft mode can dominate that part in a cell.", "known_error": "These weren't checked against measurements, and defect levels in a quenched cell's gap can inflate them. In 99 chalcogenide cells the electronic constant was a median 6% above that of a method in VASP, and the static one 9%.", "electronic_dielectric_constant": 7.52, "static_dielectric_constant": 10.7, "mean_born_charges_e": {"As": 0.98, "Ge": 2.32, "Se": -1.23}}, "run_times": ["r²SCAN+rVV10 relaxation, perturbation theory with a field and Allen–Feldman sums in our DFT code (102 atoms): 1,072 s on 16 vCPUs (AMD EPYC)."]}